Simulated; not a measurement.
{"step": "CpH* → (Cp)* + H*", "covered_by": "Al(CH3)*, 6 in the cell, or 6.4 a nm²", "abbreviations": {"CpH": "cyclopentadiene, C5H6", "Cp": "cyclopentadienyl, C5H5"}, "face": "NiAl(110)", "about": "Part of a network of reactions for the thermal atomic layer deposition of NiAl on itself. The slab was cut from the crystal at rev-vdW-DF2's lattice (a = 2.881 Å), and is 6.2 Å thick, with its lowest 50% of atoms held and Al and Ni outermost. In rev-vdW-DF2 it had the lowest surface energy of 8 endings of 5 low-index faces that aren't polar, each in its smallest cell, at chemical potentials midway between those of the film's equilibria with its two neighbouring solids. In rev-vdW-DF2's tests of this slab with Cl, CO and an adatom, a finer k-mesh than the energies' moved an energy of adsorption by up to 0.02 eV (1.2%), a wider cell (where the site was the same) by 0.01 eV (1.1%), and more held layers by 0.04 eV (2.9%), where the percentages are of those energies' mean size.", "method": "Plane-wave PAW DFT in our DFT code. rev-vdW-DF2 made the structures and vibrations, from starts that learned potentials proposed, and r²SCAN+rVV10, optB88-vdW and RPBE are single points on those structures. optB88-vdW is close kin to rev-vdW-DF2, so their agreement shows little. RPBE has no dispersion, so it binds large fragments too weakly, to the slab and to each other. A star marks what is adsorbed. Energies are electronic, with no zero-point energy unless they say so. PET-MAD ran with D3 dispersion. The slab is Al32Ni32, with its lowest 32 atoms held, in a cell of 0.94 nm² by 27.5 Å, with a dipole correction. Its k-mesh is 2×2 shifted for structures and 3×3 for energies, which are extrapolated from a Gaussian smearing of 0.2 eV. Each energy had a search for lower electronic states. rev-vdW-DF2's also tested for a magnet, and the other methods have spin only where it found one. In a bond or a structure the slab's atoms are marked (s) and the layer's (l), and z is from the slab's highest atom under the layer alone. Atoms count as bonded within 1.22 times the sum of their covalent radii plus 0.1 Å, and hollows of different stacking aren't told apart. Wavenumbers are with the slab held still, so by the reduced mass the stretch of a bond to one of its atoms is too low, by up to about half where that atom is much the lighter. The layer is held still too, so the stretch of a heavy atom's bond to one of its light atoms can be several times too low. The layer's copies are spectators, and whatever the equation names is added to them. Every structure has that same count, which stay whole on the slab but are arranged anew, and its energy is taken against the layer alone, as its own search arranged it, which needn't be the lowest way. What is added can squeeze the spectators into the rest of a small cell, which can cost more than on a wide face at this coverage. Only a metal atom that is added, bare or in a complex, may bond to spectators, and not if one of its ligands is their like. Any other bond to one counts as another species, and so as another step. Whether such a layer would form, or last at a process's temperature, isn't tested here. Each reactant and product is at its lowest found, in a cell of its own with the whole layer.", "the_layer_alone_in_rev-vdW-DF2": {"copies_by_their_bonds": {"Al to 2 Al and 2 Ni": 6}, "contacts_of_bonding_length_between_copies": {"Al–Al": 4}}, "search": "The learned potential PET-MAD began 18 scans and 40 guesses with the bonds half made, tried tops in 64 further arrangements of the spectators, and refined the lowest. DFT tried 3 of its lowest paths, and a lower one may exist. Moves between sites, of the spectators too, are taken to be faster than the step.", "known_errors": ["Against 15 barriers of small molecules on Ru, Rh, Ir and NiAl, derived from measurements (three are those of functionals that match molecular beams, one of them RPBE), the mean absolute error was 0.41 eV (46% of the mean size) in rev-vdW-DF2, 0.50 (55%) in r²SCAN+rVV10, 0.35 (39%) in optB88-vdW and 0.16 (18%) in RPBE. On average rev-vdW-DF2 put the 7 from the gas 0.56 eV (77%) too low, the 5 splittings on the surface 0.29 eV (31%) too low and the 3 recombinations 0.28 eV (22%) too high. In rev-vdW-DF2, 29 differences between them of over 0.2 eV (0.87 on average) were 58% off, and 86% had the right sign. So rev-vdW-DF2 missed our pass mark (0.2 eV and 25%, with differences under 50% off and 85% right in sign). RPBE met it. Trends between faces are barely tested. No measured case had a halogen, a precursor or a large ligand, or was on Mo or a silicide.", "That check is of clean faces. Among spectators only two values were checked, water's binding among O on Ru and CO's barrier to burning among O on Rh (with 0.44 of a layer, against the measured 0.5), and the mean absolute error was 0.18 eV (20% of the mean size) in rev-vdW-DF2, 0.33 (37%) in r²SCAN+rVV10, 0.18 (21%) in optB88-vdW and 0.27 (30%) in RPBE. These are too few for a pass.", "A lower arrangement may exist. A fragment that is no step's reactant has seldom had such a start.", "Of 161 random states and tops on covered faces, a search twice as long from another seed found one lower by over 0.1 eV for 29 (18%), by 1.12 eV at most, and only a higher one for 25. It found one for 1 of the 2 that had none.", "In 14 random cases with no spin in the narrower cells, VASP's r²SCAN+rVV10 gave the saddles' heights over their two ends within 0.008 eV of this program's on average (1.0% of their mean size), and 0.04 eV at worst."], "outcome": "The top is a saddle that was converged on DFT's forces, with a negative curvature along its mode. DFT relaxations from its two sides gave the structures before and after it. Those could stop at 0.05 eV/Å, so either may be a shelf and no true minimum.", "top_above_the_reactants_eV": {"covered": {"rev-vdW-DF2": 2.36, "r²SCAN+rVV10": 2.3, "optB88-vdW": 2.56, "RPBE": 4.09, "range": "1.79 eV, 63% of their mean size (0.26 eV without RPBE)"}, "clean": {"rev-vdW-DF2": 0.66, "r²SCAN+rVV10": 0.86, "optB88-vdW": 0.53, "RPBE": 0.48}}, "top_above_the_free_molecule_eV": {"covered": {"rev-vdW-DF2": 2.1, "r²SCAN+rVV10": 2.02, "optB88-vdW": 2.2, "RPBE": 4.21, "range": "2.19 eV, 83% of their mean size (0.18 eV without RPBE)", "signs": "agree"}, "clean": {"rev-vdW-DF2": -0.01, "r²SCAN+rVV10": -0.08, "optB88-vdW": 0.01, "RPBE": 0.99}}, "rise_of_the_top_from_the_clean_face_eV": {"rev-vdW-DF2": 2.11, "r²SCAN+rVV10": 2.1, "optB88-vdW": 2.19, "RPBE": 3.22, "range": "1.12 eV, 47% of their mean size (0.09 eV without RPBE)", "signs": "agree"}, "rates": {"about": "By transition-state theory, at kT/h over the highest in free energy of the top and the two sides, with no tunnelling, diffusion or count of equivalent paths. Where two fragments meet, a constant is per site, and is to be multiplied by both coverages. The adsorbate's atoms vibrate harmonically on a rigid slab, with imaginary modes and those under 50 cm⁻¹ raised to that, which understates the entropy of what is loosely bound. They leave out the layer's own vibrations and the entropy of its arrangements. The products apart have no energy here, so no rise to them is counted.", "°C": [200, 300, 400], "forward": {"rev-vdW-DF2_zero_point_change_to_the_top_eV": -0.18, "rev-vdW-DF2_prefactor_over_the_top_at_300_°C_per_s": "5.7e+10", "log10_rate_constant_per_s": {"rev-vdW-DF2": [-12.5, -8.4, -5.5], "r²SCAN+rVV10": [-12.0, -8.0, -5.1], "optB88-vdW": [-14.7, -10.2, -7.1], "RPBE": [-31.0, -23.7, -18.5], "range": [19.0, 15.7, 13.4], "range_without_RPBE": [2.7, 2.2, 2.0]}}, "from_the_gas": {"about": "Of an ideal gas that is trapped at every collision, and then either leaves or takes this step, on 15 sites a nm². It assumes a free way to where the path begins, which may be a ready hole in the layer, so the real chance may be orders of magnitude lower.", "collisions_per_site_and_s_at_10_Pa": [9900.0, 9000.0, 8300.0], "log10_chance_per_collision_if_the_way_in_is_free": {"rev-vdW-DF2": [-25.7, -21.9, -19.2], "r²SCAN+rVV10": [-24.8, -21.2, -18.6], "optB88-vdW": [-26.7, -22.8, -19.9], "RPBE": [-48.2, -40.5, -35.0], "range": [23.4, 19.3, 16.4], "range_without_RPBE": [1.9, 1.6, 1.3]}}}, "in_rev-vdW-DF2": {"apart": {"CpH*": "it lies clear of the slab", "H*": "H to 2 Ni"}, "along_the_path": {"before": {"eV_against_the_top_on_the_structures_mesh": -0.56, "parting_C7–H9_Å": 1.11, "bonded": "C to 1 Ni; C to 1 Al and 1 Ni"}, "top": {"eV_against_the_top_on_the_structures_mesh": 0.0, "parting_C7–H9_Å": 1.54, "bonded": "C to 1 Ni; H to 1 Ni; C to 1 Al"}, "after": {"eV_against_the_top_on_the_structures_mesh": -0.37, "parting_C7–H9_Å": 2.4, "bonded": "C to 1 Ni; H to 1 Al and 1 Ni"}}, "at_the_top": {"bonds_to_the_slab_Å": {"C1–Ni(s)": [2.2], "H9–Ni(s)": [1.62], "C10–Al(s)": [2.41]}, "own_bonds_Å": {"C1–C3": 1.44, "C3–C5": 1.39, "C5–C7": 1.43, "C1–C10": 1.43, "C7–C10": 1.46}, "bader_charge_e": -0.58, "bader_charges_e": {"C1": -0.13, "C3": -0.12, "C5": -0.03, "C7": -0.07, "C10": -0.3}, "work_function_eV": {"the_layer_alone": 4.16, "with_it": 4.26}, "wavenumbers_cm-1": "647i 98 126 133 159 193 299 524 547 624 651 722 738 788 819 840 855 956 991 1027 1054 1084 1183 1225 1305 1330 1381 1450 3093 3101 3110 3168 3172", "to_the_nearest_spectators_Å": ["H2–Al(l) 2.39", "H11–Al(l) 2.62", "H4–Al(l) 2.68"], "structure_Å": "C1 0.00 0.00 2.16; H2 -0.64 -0.86 2.30; C3 1.31 0.11 2.75; H4 1.91 -0.74 3.07; C5 1.56 1.44 3.04; H6 2.48 1.83 3.48; C7 0.48 2.23 2.56; H8 0.28 3.26 2.86; H9 1.07 2.64 1.19; C10 -0.56 1.32 2.12; H11 -1.62 1.46 2.32; Ni(s) -0.29 0.00 -0.02; Ni(s) 1.44 2.36 -0.36; Al(s) -1.04 2.28 -0.04; Al(l) -0.95 -3.20 1.91; Al(l) -3.05 3.61 1.85; Al(l) 4.16 -1.40 1.76"}}, "notes": ["(Cp)* stayed whole only on top of the layer, so no energy or rate is taken from the products.", "CpH* is bound differently on the clean face (C to 1 Al and 1 Ni (×2); C to 1 Ni (×2)), so the two faces' values are of unlike states.", "In RPBE the reactant lies above the free molecule at this structure, so barriers and rates from that state mean little there."], "run_times": ["a search for a fragment's layers with the learned potential PET-MAD (119 atoms): 1,716 s on 16 vCPUs (AMD EPYC).", "anneals by molecular dynamics, and relaxations with a learned potential, and not DFT (94 atoms): 139 s on one shared H100.", "relaxations with a learned potential, and not DFT (94 atoms): 1 s on one shared H100.", "rev-vdW-DF2 relaxation of a slab in our DFT code, 5 runs (94 atoms): 92 to 192 s each on 16 vCPUs (AMD EPYC, Intel Xeon).", "rev-vdW-DF2 single point on a slab in our DFT code, with a search for lower electronic states, 4 runs (94 to 105 atoms): 26 to 464 s each on 16 vCPUs (AMD EPYC, Intel Xeon).", "a search for a fragment's poses with the learned potential PET-MAD (75 atoms): 558 s on 16 vCPUs (AMD EPYC).", "a search for a step's saddles with the learned potential PET-MAD, 2 runs (75 to 105 atoms): 544 to 1,523 s each on 16 vCPUs (AMD EPYC).", "a search for a fragment's poses among spectators with the learned potential PET-MAD (105 atoms): 311 s on 16 vCPUs (AMD EPYC).", "rev-vdW-DF2 search for a saddle and its ends in our DFT code, with the learned potential PET-MAD choosing the steps (105 atoms): 3,282 s on 16 vCPUs (Intel Xeon).", "r²SCAN+rVV10 single point on a slab in our DFT code, with a search for lower electronic states, 2 runs (94 to 105 atoms): 105 to 260 s each on 16 vCPUs (AMD EPYC, Intel Xeon).", "optB88-vdW single point on a slab in our DFT code, with a search for lower electronic states, 2 runs (94 to 105 atoms): 46 to 130 s each on 16 vCPUs (AMD EPYC, Intel Xeon).", "RPBE single point on a slab in our DFT code, with a search for lower electronic states, 2 runs (94 to 105 atoms): 41 s each on 16 vCPUs (AMD EPYC, Intel Xeon).", "rev-vdW-DF2 force constants of an adsorbate by finite differences in our DFT code, 2 runs (105 atoms): 482 to 955 s each on 16 vCPUs (Intel Xeon)."]}